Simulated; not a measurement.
{"formula": "BiAlTeO6", "space_group": "P312", "property": "dielectric response", "method": {"name": "r²SCAN perturbation theory, at 0 K", "program": "dft", "known_error": "In our tests of r²SCAN on salts of Pb or Bi, without spin–orbit coupling, the static permittivity was typically 17% from the measured one and up to 68% (12 crystals), and no electronic permittivity under 10 was compared with a measurement."}, "notes": ["The indices and the reflectance, at normal incidence, hold well below the gap and above the vibrations, and the polarisability is by Clausius and Mossotti's relation. A single permittivity is a mean over directions, and the single index and the reflectance follow from the mean electronic permittivity. The principal indices are listed lowest first, and the birefringence is their spread.", "Tensors have x along a and y in the plane of a and b, and a Born tensor is that of the atom at its site's listed position, with a row for each direction of the field.", "The listed frequencies are harmonic, at Γ and transverse, with each degenerate set given once. Stability away from Γ wasn't calculated.", "The static permittivity is for a cell that keeps its shape, so it leaves out any part from a piezoelectric strain.", "The remaining notes are on the crystal's structure and ground state.", "With spin–orbit coupling a gap in r²SCAN is usually too narrow, so it needn't be nearer the real one than the gap without."], "caution": "Some of these results are doubtful; see the notes after them.", "structure": {"cell": {"a": 5.078, "c": 5.019}, "sites": [["Bi", "1a", 0, 0, 0], ["Al", "1d", "1/3", "2/3", 0.5], ["Te", "1f", "2/3", "1/3", 0.5], ["O", "6l", 0.0024, 0.3749, 0.2893]], "relaxed_in": "r²SCAN", "starting_structure": "a calculated one from the Open Quantum Materials Database"}, "values": {"static_permittivity": 22.5, "electronic_permittivity": 4.43, "ionic_permittivity": 18.1, "refractive_index": 2.1, "principal_refractive_indices": [2.091, 2.091, 2.129], "birefringence": 0.038, "reflectance_below_the_gap": 0.126, "electronic_polarisability_Å3_per_formula_unit": 14.3, "static_permittivity_tensor": [[19.9, 0, 0], [0, 19.9, 0], [0, 0, 27.7]], "electronic_permittivity_tensor": [[4.37, 0, 0], [0, 4.37, 0], [0, 0, 4.53]], "born_charges_e": [{"site": "Bi", "mean": 5.05, "tensor": [[4.71, 0, 0], [0, 4.71, 0], [0, 0, 5.74]]}, {"site": "Al", "mean": 3.11, "tensor": [[3.37, 0, 0], [0, 3.37, 0], [0, 0, 2.58]]}, {"site": "Te", "mean": 5.33, "tensor": [[5.27, 0, 0], [0, 5.27, 0], [0, 0, 5.43]]}, {"site": "O", "mean": -2.25, "tensor": [[-2.31, 0.19, 0.71], [0.44, -2.14, -1.01], [0.78, -0.79, -2.29]]}], "infrared_active_frequencies_cm-1": [106, 112, 227, 252, 261, 314, 393, 454, 518, 533, 564, 624, 700], "permittivity_that_each_adds": [6.61, 5.73, 0.09, 0.12, 0.87, 0.13, 1.66, 0.31, 0.79, 1.39, 0.01, 0.26, 0.09], "other_optical_frequencies_cm-1": [360, 621, 720], "highest_polar_longitudinal_frequency_cm-1": 756}, "ground_state": {"method": "r²SCAN", "program": "dft", "energy_above_hull_meV_per_atom": 0, "magnetic_order": "none"}, "notes_on_the_results": {"notes": ["The k-mesh may be coarse for the vibrations. It wasn't refined further, since a small error in their forces would change the static permittivity by under 4%.", "Of the 18.1 that the ions add to the mean permittivity, 6.61 comes from the vibration at 106 cm⁻¹ (kinetic energy 54% Bi, 22% Te and 20% O), 5.73 from that at 112 cm⁻¹ (52% Bi, 32% O and 14% Te) and 1.66 from that at 393 cm⁻¹ (73% O and 25% Te). The polar vibrations' mean frequency, weighted by what each adds and taken over inverse squares, is 129 cm⁻¹.", "The lowest optical vibration's kinetic energy is 54% Bi, 22% Te and 20% O, and the highest one's 100% O.", "The remaining notes are on the crystal's structure and ground state.", "Without spin–orbit coupling, a wide gap in r²SCAN of an oxide of Bi is typically within about 10% of the measured edge of absorption."]}, "run_times": {"this_property": ["r²SCAN DFPT Γ-point phonons, permittivity and Born charges with their ground state (9 atoms, 96 k-points, further k-points of its own for the field's response): 17 s on 16 vCPUs (AMD EPYC)."]}}